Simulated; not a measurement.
{"formula": "Ti2RhPdCu2Al2", "space_group": "P-4m2", "property": "optical response and colour of a metal", "method": {"name": "r²SCAN", "program": "dft", "known_error": "In our tests on 21 metals, its reflectance near 633 nm missed the measured one by 4 percentage points in the median, but by 19 to 28 in copper, TiN and AuAl₂, and in an earlier test by 38 in VN."}, "notes": ["The spectrum is that of independent particles, without local fields or spin–orbit coupling. The free electrons' damping isn't calculated, but taken as 0.1 eV. The transitions between bands are smeared by 0.1 eV, and their lifetimes, which would smooth peaks and dips, are left out.", "A reflectance is a flat surface's at normal incidence, and the colour is that of its mirror reflection in daylight. They and ε are means over polarisations. The film is free-standing and has that mean ε, and the sunlight is AM1.5G. The sphere is far smaller than the wavelength, and a value for a range is a mean over photon energy. The dip is the lowest clear local minimum from 390 to 750 nm, and its place is only rough.", "r²SCAN puts the filled d bands of Cu too high, so any transitions from them begin too low, in a true metal by some tenths of an eV.", "The lowest plasmon is taken as the first energy at which ε₁ rises through zero with an ε₂ under 2, or under 5 if that zero is sharp. The strongest peak of energy loss can lie far higher. Over 8 eV ε₁ often grazes zero, so the plasmon can be many eV wide, and another zero could have counted. Its energy hasn't been tested against measurement."], "structure": {"cell": {"a": 4.293, "c": 6.086}, "sites": [["Ti", "2g", 0, 0.5, 0.2442], ["Rh", "1a", 0, 0, 0], ["Pd", "1c", 0.5, 0.5, 0.5], ["Cu", "1b", 0.5, 0.5, 0], ["Cu", "1d", 0, 0, 0.5], ["Al", "2g", 0, 0.5, 0.7512]], "relaxed_in": "r²SCAN", "starting_structure": "a calculated one from the Open Quantum Materials Database"}, "values": {"unscreened_plasma_energy_of_free_electrons_eV": 3.2, "polarisation_of_plasmon_and_onset": "none, as they are those of the mean ε", "lowest_plasmon_eV": 15.89, "interband_onset_eV": null, "reflectance_percent": {"450 nm": 40, "550 nm": 46, "633 nm": 53, "650 nm": 55}, "permittivity_at_633_nm": {"ε1": -1.2, "ε2": 18}, "dip_in_reflectance": {"wavelength_nm": 470, "reflectance_percent": 40}, "interband_ε2": {"0.5 eV": 7.6, "0.75 eV": 12, "1 eV": 51, "1.25 eV": 30, "1.5 eV": 27, "2 eV": 17, "3 eV": 13, "5 eV": 11}, "plasmonic_quality_−ε1/ε2_at_633_nm": 0.07, "colour_CIELAB": {"L*": 74, "a*": 3, "b*": 7, "C*": 8}, "sunlight_absorbed_by_an_opaque_piece_percent": 47, "daylight_through_a_10_nm_film_percent": 30, "width_of_hyperbolic_range_eV": 0.0, "absorption_of_a_small_sphere_in_water_um2_per_um3": {"400 to 700 nm": 14, "700 to 1350 nm": 4.4}, "mean_interband_ε2_from_800_to_2500_nm": 27}, "ground_state": {"method": "r²SCAN", "program": "dft", "energy_above_hull_meV_per_atom": 21, "magnetic_order": "none"}, "notes_on_the_results": {"notes": ["The mean ε₁ first rises through zero at 0.57 eV, but with an ε₂ of 11 that is too damped to count as a plasmon. The lowest zero that is sharp, or has little loss, is the plasmon at 15.89 eV.", "Up to 8 eV, the mean ε₂ of the transitions between bands has local peaks of 51 at 1.0 eV, 16 at 3.3 eV and 17 at 4.2 eV. It is already over 1 at 0.3 eV, the lowest energy that is looked at, so no onset is given. A clear window, in which it stays under 1 just above the plasmon, is looked for only where the plasmon lies under 5 eV.", "The absorption of a small sphere of it in water has no strong, clear peak between 0.5 and 5 eV, but rises to 46 μm² per μm³ by 5 eV. The sphere's plasmon needs ε₁ near −3.5 and a small ε₂.", "From 1.73 eV to 1.85 eV, ε₁ is negative for one polarisation and positive for another, and that is the widest of several such stretches. But to count as hyperbolic it has to be larger in size than ε₂ in both, and no such range is 0.05 eV wide. Within that stretch it comes nearest at 1.79 eV, where ε is −1.7 + 24i across c and 1.5 + 24i along c."]}, "run_times": {"this_property": ["r²SCAN single point with independent-particle optics (8 atoms, 490 k-points, 245-point k-mesh for the optics, 109 bands, k·p interpolation between the k-points): 60 s on 4 vCPUs (AMD EPYC)."]}}